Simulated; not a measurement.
{"formula": "K2MgHfSe4", "space_group": "P2/m", "property": "band gap", "method": {"name": "HSE06, without phonons or spin–orbit coupling, but for the values that name the coupling", "program": "dft", "known_error": "In our tests on 150 semiconductors to which it gave 1 to 4 eV, HSE06 missed the measured gap by 0.3 eV on average, and was up to about 1 eV too narrow in ionic ones."}, "notes": ["The change that spin–orbit coupling makes to the gap is from HSE06 made self-consistent with it.", "In our tests on 16 gaps under 4 eV, HSE06 with the coupling was 0.2 eV narrower than measured on average, and it can be 1 eV narrower in an ionic crystal."], "caution": "The crystal's structure or ground state is in some doubt; see the notes after the results.", "values": {"band_gap_eV": 1.79, "gap_type": "direct", "valence_top_at": "Γ", "conduction_bottom_at": "Γ", "least_direct_gap_eV": 1.79, "band_gap_with_spin_orbit_eV": 1.64, "least_direct_gap_with_spin_orbit_eV": 1.64}, "structure": {"cell": {"a": 6.902, "b": 3.96, "c": 7.836, "beta": 107.08}, "sites": [["K", "1a", 0, 0, 0], ["K", "1e", 0.5, 0.5, 0], ["Mg", "1f", 0, 0.5, 0.5], ["Hf", "1g", 0.5, 0, 0.5], ["Se", "2m", 0.2397, 0, 0.6936], ["Se", "2n", 0.2752, 0.5, 0.3007]], "relaxed_in": "r²SCAN+rVV10", "starting_structure": "a calculated one from the Alexandria database"}, "ground_state": {"method": "r²SCAN+rVV10", "program": "dft", "energy_above_hull_meV_per_atom": 10, "band_gap_eV": 1.32, "band_gap_with_spin_orbit_eV": 1.2, "magnetic_order": "none"}, "notes_on_the_results": {"notes": ["The remaining notes are on the crystal's structure and ground state.", "The crystal lies 10 meV per atom above another structure of this formula, one from our own calculations in space group C2/c."]}, "run_times": {"this_property": ["HSE06 single point with band energies (8 atoms, 72 k-points, bands at 6 k-points): 29 s on 16 vCPUs (Intel Xeon).", "HSE06 single point (8 atoms, 30 k-points): 12 s on 16 vCPUs (Intel Xeon).", "HSE06+SOC single point (8 atoms, 30 k-points): 96 s on 16 vCPUs (Intel Xeon).", "Together these used 37 vCPU-minutes."]}}